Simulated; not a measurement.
{"formula": "Sc2Zr5In", "space_group": "Amm2", "property": "orbital make-up of the electronic states", "method": {"name": "r²SCAN, with Löwdin's projections of the states", "program": "our DFT code", "known_error": "In our tests on 61 crystals, our DFT code and VASP agreed within 0.05 eV on a centre and 1 point on a share nine times in ten, but another choice of orbitals often changes a share by 10 to 60% of itself, and typically moves a centre by 0.1 eV, or by 0.3 for an early metal's d and 0.7 for a metal's p."}, "notes": ["Our DFT code projects the states on free atoms' orbitals, made orthogonal by Löwdin's method, and our own script averages over energy, so counts and shares are approximate.", "A shell's centre is the mean energy of the middle 80% of its filled states, over all its element's atoms, and its marks are the means around their 10% and 90% points. Its count includes its share of the bonds, so a formally empty shell has one too.", "Energies are from the Fermi level, and states are counted down to −17 eV. A shell may have gaps between its marks, so its centre is a mean and needn't be a level. Weight in a distant band can pull a mark far out, and the centre too.", "Densities of states are of both spins, and are converged to about 5%, except beside narrow peaks and in dips. Those at the Fermi level are averaged over about 0.1 eV, so beside a steep edge they take in its tail.", "The rest of the states lies in shells that aren't named, such as most elements' outer s, or in no orbital, as between the atoms. Most metals' empty p shells aren't projected on, so their neighbours' counts and shares take in part of that weight.", "The d shell of Sc is wide enough to take in part of the neighbours' states, so its weight in the filled states and at the Fermi level can be too high.", "These states are calculated without spin–orbit coupling, which would split In 5p."], "structure": {"cell": {"a": 5.135, "b": 6.473, "c": 11.201}, "sites": [["Sc", "2a", 0, 0, 0], ["Sc", "2b", 0.5, 0, 0.338], ["Zr", "2a", 0, 0, 0.507], ["Zr", "4d", 0, 0.2451, 0.7543], ["Zr", "4e", 0.5, 0.2441, 0.5851], ["In", "2b", 0.5, 0, 0.8384]], "relaxed_in": "r²SCAN", "starting_structure": "a calculated one from the Open Quantum Materials Database"}, "values": {"filled_shells": {"Sc 3d": {"electrons_per_atom": 1.8, "centre_eV": -1.07, "lower_mark_eV": -2.6, "upper_mark_eV": -0.2}, "Zr 4d": {"electrons_per_atom": 3.1, "centre_eV": -1.16, "lower_mark_eV": -2.6, "upper_mark_eV": -0.2}, "In 5s": {"electrons_per_atom": 1.2, "centre_eV": -5.95, "lower_mark_eV": -6.6, "upper_mark_eV": -3.4}, "In 5p": {"electrons_per_atom": 2.6, "centre_eV": -2.11, "lower_mark_eV": -3.7, "upper_mark_eV": -0.5}}, "states_at_the_fermi_level_per_eV_per_atom": 1.15, "mean_states_per_eV_per_atom_in_ranges_from_the_fermi_level": {"−1.5 to 0 eV": 1.22, "−0.3 to 0 eV": 1.56, "0 to 0.3 eV": 0.69, "0 to 1.5 eV": 1.15}, "shares_at_the_fermi_level_percent": {"Zr 4d": 63, "Sc 3d": 20, "In 5p": 4, "the rest": 12}, "states_at_the_fermi_level_per_eV_per_atom_of_its_element": {"Sc 3d": 0.94, "Zr 4d": 1.17, "In 5s": 0.038, "In 5p": 0.32}}, "ground_state": {"method": "r²SCAN", "program": "our DFT code", "energy_above_hull_meV_per_atom": 92, "magnetic_order": "none"}, "notes_on_the_results": {"notes": ["Within 1.5 eV of the Fermi level the density of states, per eV and atom and averaged over about 0.1 eV, is highest (1.73) at −0.25 eV. It stays above half of that from −1.33 to +0.08 eV. Within 1.5 eV of the Fermi level it is lowest (0.61) at +0.20 eV."]}, "run_times": {"this_property": ["Our DFT code, r²SCAN single point with density of states (8 atoms, 7×7×7 k-mesh, 1,872-point k-mesh for the density of states): 39 s on 16 vCPUs (AMD EPYC)."]}}